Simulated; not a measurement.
{"film": "amorphous In–Zn oxide (In:Zn = 1:3)", "defect": "one added H", "method": "Plane-wave PAW DFT in VASP 6.6.1, with the potentials In_d, Ga_d_GW, Zn, O and H, at 450 eV, in a periodic amorphous cell of about 72 metal atoms, made self-consistent at the one k-point (¼, ¼, ¼). Each run begins with a rough one in PBEsol, which in a charged cell gives a BRMIX warning, as it starts from neutral atoms. Every run is a single point at a structure that r²SCAN relaxed in our DFT code, in a cell that a learned potential had quenched. A defect's structure is a minimum from a search about one site. It needn't be the lowest there, nor its charge the stable one. The cell has one defect for about 100 O, and a uniform background cancels any charge. Its O are matched to the perfect film's by the least movement, which also names any vacant site, and a distance from the defect is from the nearest of that site and its H. r²SCAN and LAK are meta-GGAs, and HSE06 is a screened hybrid. A hyperfine coupling, as ESR or ENDOR sees it, is between the cell's one unpaired electron and a nucleus, with the atoms at rest, scalar relativity and no spin–orbit coupling. It has an isotropic (Fermi contact) part and a dipolar one, and its principal values include both. The core's polarisation is included for O, and left out for the metals. The nuclear g-factors are 5.586 for ¹H, −0.758 for ¹⁷O, 1.231 for ¹¹⁵In, 1.344 for ⁶⁹Ga and 0.350 for ⁶⁷Zn, from PySCF's table. An atom's spin is that within its own sphere, so the atoms' spins add up to less than one, and H's small sphere holds only about 37% of a neutral H atom's. The spread is the share of the atoms over which the spin lies, by the participation ratio of their spins' sizes. The pattern's standard deviation is that in field of all the ESR lines together, resolved splittings included, from the couplings of all the cell's In, Ga and H, taken as those isotopes, over all directions, at a g of 2 and in a much greater field. It isn't one line's width, and where one nucleus gives most of it, ESR may see separate lines. In, Ga and Zn count as bonded to O within 2.65, 2.35 and 2.5 Å, and to H within 2.45, 2.2 and 2.25, and H to O within 1.3.", "film's_making": "The film is modelled by 7 cubic, periodic and stoichiometric cells of 153 atoms, with no surface and no hydrogen of their own. A learned potential cooled each from a melt, at 30 K/ps from 1,900 to 700 K, at no pressure. Most compositions were cooled more slowly, but those like this one then tend to crystallise. 3 more of this film's cells were dropped for beginning to crystallise. r²SCAN relaxed the cells to zero pressure, though a cube keeps a shear stress of about 1 GPa, and aged them: it put a vacancy (neutral, and +2) or a proton at each O, or a hydride beside each metal atom, relaxed, undid that and relaxed again, and kept any form that was over 0.04 eV lower with no O–O or metal–metal bond. A wider search can still find lower ones. A sputtered or ALD film isn't made so, and its structure may differ.", "known_errors": "Such a form is almost never the stable one, and many sites have none. In eight small radicals in r²SCAN, each element's largest principal values were on average within 3% of those of PySCF with all electrons. In another, whose spin lies in a p orbital of O, r²SCAN's isotropic part there was 50% too large, and HSE06's 4%. At a Zn with spin in its d shell, the core's term that is left out can exceed the isotropic coupling. In six defects' cells in r²SCAN, four k-points moved the largest isotropic coupling by at most 3%, though in three the gap closed, so a larger cell, which wasn't tried, might not hold the electron so. LAK's and HSE06's values are at r²SCAN's structure, and would differ at their own. No second code has repeated a film.", "lab_check": "Against the largest principal values at ten nuclei, of interstitial Zn in ZnSe, H in CaF₂, muonium in MgO and the radicals ZnH, GaO and InO, HSE06's median miss was 5%, with eight within 30%, which passes our bars of 15% and three quarters. r²SCAN's was 5%, and LAK's 6%. But the only Ga and In among them, in GaO and InO, were 46 and 68% too small in HSE06, 30 and 44% in r²SCAN, and 10 and 12% in LAK. We found no measured coupling of a vacancy, or in a film.", "series": "Hyperfine couplings: added H atoms in amorphous In–Zn oxide (In:Zn = 1:3)", "cell": {"name": "cell 3, site 128", "atoms_with_no_defect": "In18 Zn54 O81", "side_Å": 12.39, "film's_density_g/cm³": 6.03}, "charge": "0", "hydrogen_is": "H on metal", "about_this_form": ["This form is a minimum in r²SCAN, but not in HSE06. Relaxing it in HSE06 in our DFT code led to another structure, with a move of 0.8 Å and a formation energy about 0.1 eV lower. All values here, HSE06's included, are at r²SCAN's structure."], "electrons": "one fewer than O²⁻, OH⁻, H⁻ and H₂ need, as with a neutral H atom or a hole on O", "energy_over_the_mean_of_the_two_neighbouring_charges'_forms_(at_−1,_the_one_that_was_searched_as_H⁻_on_metal)_in_HSE06_in_dft,_which_is_positive_if_this_form_is_never_the_stable_one_eV": 2.36, "spin's_spread": {"r²SCAN": 0.046, "LAK": 0.046, "HSE06": 0.038}, "atom_with_the_most_spin_in_its_sphere": {"r²SCAN": "H 153", "LAK": "H 153", "HSE06": "H 153"}, "nuclei,_which_are_any_H_and_the_atoms_with_the_most_spin_or_contact_density": [{"nucleus": "¹H of atom 153", "neighbours_(and_how_many_O_each_metal_has)": "Zn at 1.85 Å (4 O), Zn at 1.98 Å (4 O), In at 2.35 Å (5 O); nearest O at 2.22 and 2.36 Å", "spin_in_s,_p_and_d": {"r²SCAN": "0.220 0.001 0.000", "LAK": "0.218 0.001 0.000", "HSE06": "0.248 0.000 0.000"}, "isotropic_coupling_MHz": {"HSE06": 945}, "principal_values_MHz": {"HSE06": [941, 946, 950]}}, {"nucleus": "¹⁷O of atom 100", "neighbours_(and_how_many_O_each_metal_has)": "Zn at 1.95 Å (4 O), Zn at 1.99 Å (5 O), Zn at 2.05 Å (4 O), In at 2.31 Å (5 O); H at 2.22 Å", "from_the_defect_Å": 2.22, "in_the_perfect_film": "Zn at 1.92 Å (4 O), Zn at 2.02 Å (5 O), Zn at 2.06 Å (4 O), In at 2.24 Å (5 O)", "moved_from_there_Å": 0.13, "spin_in_s,_p_and_d": {"r²SCAN": "0.006 0.138 0.000", "LAK": "0.006 0.151 0.000", "HSE06": "0.007 0.143 0.000"}, "isotropic_coupling_MHz": {"HSE06": -45}, "principal_values_MHz": {"HSE06": [-17, -18, -99]}}, {"nucleus": "¹⁷O of atom 76", "neighbours_(and_how_many_O_each_metal_has)": "Zn at 1.88 Å (4 O), Zn at 2.04 Å (4 O), In at 2.24 Å (6 O), In at 2.25 Å (5 O)", "from_the_defect_Å": 2.37, "in_the_perfect_film": "Zn at 1.89 Å (4 O), Zn at 2.02 Å (4 O), In at 2.23 Å (5 O), In at 2.26 Å (6 O)", "moved_from_there_Å": 0.12, "spin_in_s,_p_and_d": {"r²SCAN": "0.004 0.070 0.000", "LAK": "0.004 0.072 0.000", "HSE06": "0.004 0.068 0.000"}, "isotropic_coupling_MHz": {"HSE06": -33.8}, "principal_values_MHz": {"HSE06": [-20.4, -20.5, -60.6]}}, {"nucleus": "⁶⁷Zn of atom 69", "neighbours": "O at 1.94, 1.95, 2.03 and 2.04 Å; H at 1.85 Å; nearest metal In at 2.85 Å", "from_the_defect_Å": 1.85, "in_the_perfect_film": "O at 1.92, 1.93, 2.02 and 2.03 Å; nearest metal In at 2.90 Å", "moved_from_there_Å": 0.12, "spin_in_s,_p_and_d": {"r²SCAN": "-0.009 -0.004 0.049", "LAK": "-0.010 -0.006 0.053", "HSE06": "-0.009 -0.003 0.042"}, "isotropic_coupling_MHz": {"HSE06": -42.5}, "principal_values_MHz": {"HSE06": [-35.0, -40.7, -51.9]}}, {"nucleus": "⁶⁷Zn of atom 28", "neighbours": "O at 1.89, 1.98, 2.03 and 2.06 Å; H at 1.98 Å; nearest metal Zn at 2.95 Å", "from_the_defect_Å": 1.98, "in_the_perfect_film": "O at 1.87, 1.97, 2.01 and 2.05 Å; nearest metal Zn at 2.97 Å", "moved_from_there_Å": 0.16, "spin_in_s,_p_and_d": {"r²SCAN": "-0.007 -0.001 0.030", "LAK": "-0.007 -0.001 0.031", "HSE06": "-0.008 0.000 0.025"}, "isotropic_coupling_MHz": {"HSE06": -33.6}, "principal_values_MHz": {"HSE06": [-26.7, -34.8, -39.4]}}, {"nucleus": "¹¹⁵In of atom 5", "neighbours": "O at 2.03, 2.11, 2.15, 2.20 and 2.31 Å; H at 2.35 Å; nearest metal Zn at 2.85 Å", "from_the_defect_Å": 2.35, "in_the_perfect_film": "O at 2.03, 2.10, 2.14, 2.19 and 2.24 Å; nearest metal Zn at 2.90 Å", "moved_from_there_Å": 0.02, "spin_in_s,_p_and_d": {"r²SCAN": "-0.003 -0.004 0.004", "LAK": "-0.003 -0.004 0.003", "HSE06": "-0.004 -0.004 0.004"}, "isotropic_coupling_MHz": {"HSE06": -104}, "principal_values_MHz": {"HSE06": [-96, -105, -111]}}, {"nucleus": "¹¹⁵In of atom 6", "neighbours": "O at 2.03, 2.09, 2.12, 2.24 and 2.26 Å; nearest metal Zn at 3.01 Å", "from_the_defect_Å": 3.2, "in_the_perfect_film": "O at 2.03, 2.09, 2.12, 2.24 and 2.26 Å; nearest metal Zn at 3.00 Å", "moved_from_there_Å": 0.02, "spin_in_s,_p_and_d": {"r²SCAN": "-0.002 -0.001 0.000", "LAK": "-0.002 -0.002 0.000", "HSE06": "-0.002 -0.002 0.000"}, "isotropic_coupling_MHz": {"HSE06": -44.3}, "principal_values_MHz": {"HSE06": [-43.8, -44.2, -44.9]}}], "ESR_pattern's_standard_deviation_mT": {"whole": {"r²SCAN": 19.0, "LAK": 18.9, "HSE06": 21.1}, "without_the_nucleus_that_adds_most": {"r²SCAN": 11.4, "LAK": 11.5, "HSE06": 12.6}}, "run_times": ["r²SCAN single point with spin, and hyperfine couplings, in VASP (154 atoms): 1,186 s on 16 vCPUs (AMD EPYC).", "LAK single point with spin, and hyperfine couplings, in VASP (154 atoms): 1,895 s on 16 vCPUs (AMD EPYC).", "HSE06 single point with spin, and hyperfine couplings, in VASP (154 atoms): 2,584 s on 32 vCPUs (Intel Xeon)."]}